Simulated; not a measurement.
{"material": "amorphous SiO₂/largely crystalline HfO₂ with an oxide layer of 75% Zr and 25% Ca", "family": "dipole layers between amorphous silica and largely crystalline hafnia", "design": {"dopant": "Zr", "codopant": "Ca", "share": 25}, "added_cations_1e14_per_cm2": {"Ca": 1.81, "Zr": 5.44}, "method": "Learned potentials made this structure. NEP89 quenched the two films, and PET-MAD relaxed them, and then, with every mass set to 25 u, melted the middle of the stack at 5000 K, held it at 3200 K for 4.5 ps, cooled it to 1400 K in 9 ps and then to 100 K, and relaxed it. r²SCAN at 500 eV (PAW, Γ point, dipole correction) then relaxed it for up to 12 steps, towards 0.12 eV/Å. Atoms tagged 0 stayed where the potentials put them, and those tagged 2 moved as one body. The undoped stacks' and crystalline oxides' values were calculated beforehand in the DFT code, with the same PAW files. A threshold shift is the vacuum step of a blank, which is the same stack with a layer of HfO₂, less this stack's.", "check_against_measurements": "This method missed its check: for six elements, differences between mean shifts were 0.32 V off, where 0.25 was allowed and predicting no change gives 0.44. That supports a large change's direction, and not its size. The other quantities are unchecked. No measured shift was compared for Ca. No measured shift was compared for Zr.", "limits": "There is no silicon channel, gate metal or fixed charge, and the layer was put at the interface by hand. The potentials have no explicit long-range electrostatics. PET-MAD's energies favour large dipoles more than r²SCAN's do, so it probably exaggerates differences between layers. The slab's free faces can set its gap. The melt's height is fixed by an assumed volume for each oxide, which the added thickness mostly repeats.", "note": "This is one small glass. Its step scatters from glass to glass by 0.6 to 1.2 V, depending on the layer, so only the mean of many is a prediction. A state's shares are as the DFT code divides it among the atoms, and another division would give other shares.", "zero_of_the_shifts": "The blank only adds HfO₂ to HfO₂, which should shift nothing, yet its vacuum step lies 0.26 ± 0.05 V from that of the stack with no layer, for an unknown cause. So the zero of these shifts is unsure by about that much, and those from the blank were mostly more negative than the measured ones.", "threshold_shift_of_all_cells_V": {"mean": -0.308, "standard_error": 0.065, "cells": 126, "mean_from_the_stack_with_no_layer": -0.053}, "r2SCAN": {"vacuum_step_hafnia_less_silica_eV": -2.334, "slab_gap_eV": 3.863, "highest_filled_state_shares": {"O": 0.93, "Si": 0.04, "Hf": 0.01, "Ca": 0.02, "Zr": 0.01}, "lowest_empty_state_shares": {"O": 0.4, "Si": 0.0, "Hf": 0.6, "Ca": 0.0, "Zr": 0.0}, "threshold_shift_V": 0.509, "largest_force_left_eV_per_angstrom": 0.098, "dopants": {"Ca": {"effective_coordination_number": 5.01, "oxygen_bond_angstrom": 2.338, "share_of_its_oxygens_on_Si": 0.27, "share_of_its_oxygens_on_Hf": 0.73}, "Zr": {"effective_coordination_number": 4.91, "oxygen_bond_angstrom": 2.057, "share_of_its_oxygens_on_Si": 0.36, "share_of_its_oxygens_on_Hf": 0.56}}, "Si_O_Si_bridges": 42, "oxygens_on_one_Si": 12, "O_O_bonds": 0}, "structure_from_the_learned_potentials": {"cell_angstrom": [10.5, 10.5, 29.0], "elements": "O Si O O O O O O Si Si O O O Si O O O Si O O Si O O O Si Si O Si Si Si Si O O O O O O Si Si O Si O Si O O O O O Si Si O O O Si O O O Si O O Si O Si O O Si Si O O O O O Hf O O O Hf O O O O O O O O O Hf O Hf O O O O O O O Hf O O O O O Hf O Hf O O O Hf O Hf Hf Hf O O O Hf O Hf Hf O O O Hf Hf O Hf O Hf O O Hf O O O Hf O Hf Hf Hf O Hf O O O Ca Zr O O O Zr O Zr Zr O O Zr O O O Ca O Zr O O O", "tags": "1100001100011111010100011011000110001000100101011100010010010101011010002121112222112222121221221112211112122222121211112112212221221111121221111111111111111111111111", "positions_angstrom": [[0.932, 3.709, 12.714], [0.732, 1.241, 9.32], [7.84, 9.416, 5.675], [8.157, 5.403, 7.464], [1.144, 0.239, 5.922], [3.814, 4.537, 5.662], [6.298, 8.455, 10.284], [6.59, 0.737, 9.776], [5.002, 1.686, 6.197], [2.759, 5.348, 6.625], [5.724, 2.92, 5.451], [2.825, 9.716, 12.36], [4.245, 10.026, 10.0], [3.075, 0.117, 10.999], [8.996, 4.033, 11.899], [8.091, 0.312, 14.517], [7.448, 3.324, 8.973], [8.802, 5.522, 11.256], [1.737, 1.59, 8.044], [1.149, 0.262, 14.225], [8.158, 5.497, 5.837], [0.932, 2.723, 5.724], [3.029, 6.828, 6.043], [9.202, 5.222, 9.712], [0.247, 7.784, 11.404], [9.995, 9.21, 8.727], [9.98, 8.433, 10.131], [10.308, 3.002, 11.78], [6.322, 9.556, 6.241], [4.019, 7.942, 6.659], [8.679, 4.283, 8.515], [5.435, 5.856, 9.931], [7.372, 6.247, 11.467], [1.177, 5.092, 6.524], [6.14, 9.698, 7.859], [0.122, 8.522, 5.679], [1.637, 0.235, 10.243], [4.744, 5.787, 8.521], [5.435, 4.437, 5.906], [9.903, 0.354, 8.777], [6.011, 6.985, 10.982], [5.652, 0.36, 5.581], [0.051, 3.935, 6.302], [3.287, 4.308, 11.078], [9.838, 3.474, 7.696], [5.298, 2.938, 10.265], [8.956, 8.503, 7.715], [0.295, 8.963, 12.517], [1.582, 9.44, 13.403], [6.221, 2.226, 9.154], [4.578, 7.365, 8.096], [5.369, 8.294, 5.827], [9.338, 4.465, 5.348], [7.998, 9.284, 15.147], [8.583, 6.984, 5.437], [2.973, 9.179, 6.568], [0.269, 2.531, 10.248], [1.333, 9.26, 6.525], [5.412, 1.902, 7.742], [3.44, 1.605, 11.476], [9.041, 8.372, 6.093], [6.839, 1.12, 18.496], [1.845, 1.586, 6.424], [7.078, 8.227, 14.44], [5.596, 4.886, 7.468], [4.217, 3.024, 11.481], [5.806, 9.813, 9.473], [3.397, 1.702, 6.014], [9.763, 1.616, 12.428], [3.217, 5.222, 8.208], [0.969, 8.95, 8.082], [6.674, 5.241, 5.207], [6.509, 7.773, 23.366], [4.515, 2.628, 16.129], [10.465, 6.034, 23.74], [1.737, 7.149, 11.242], [8.024, 9.473, 18.497], [9.407, 2.495, 20.116], [2.407, 9.53, 23.787], [5.212, 9.522, 23.736], [2.726, 4.275, 21.963], [0.006, 4.286, 21.777], [4.012, 9.513, 20.086], [6.855, 3.916, 18.81], [2.408, 6.025, 23.781], [7.982, 0.776, 21.976], [6.508, 0.774, 23.363], [7.654, 9.527, 23.793], [0.282, 4.284, 19.678], [0.012, 0.777, 21.78], [9.474, 4.308, 18.167], [10.458, 2.538, 23.731], [2.732, 0.775, 21.972], [1.37, 9.484, 19.816], [5.262, 7.767, 21.778], [7.984, 7.78, 21.982], [2.772, 9.518, 18.372], [3.53, 4.191, 18.311], [7.786, 2.787, 16.361], [5.255, 4.272, 21.77], [2.402, 2.53, 23.782], [4.173, 0.577, 17.944], [5.299, 0.659, 19.661], [9.368, 9.515, 20.112], [1.058, 4.361, 14.697], [0.014, 7.791, 21.787], [1.5, 8.041, 17.612], [7.978, 4.281, 21.97], [3.846, 6.024, 22.253], [7.649, 2.527, 23.782], [9.096, 6.03, 22.266], [1.258, 4.279, 23.36], [2.954, 6.106, 17.711], [5.261, 0.769, 21.775], [4.091, 7.873, 17.999], [5.211, 6.018, 23.732], [5.389, 7.741, 19.66], [1.587, 5.769, 16.309], [0.233, 7.743, 19.584], [8.278, 2.561, 18.283], [5.207, 2.525, 23.729], [6.831, 7.68, 18.226], [7.736, 5.785, 16.665], [1.264, 7.78, 23.37], [1.258, 0.779, 23.365], [1.338, 5.964, 19.254], [3.847, 9.526, 22.259], [7.654, 6.023, 23.791], [9.092, 2.53, 22.257], [2.865, 5.171, 13.917], [10.464, 9.538, 23.751], [3.842, 2.526, 22.252], [4.422, 2.471, 20.116], [3.994, 6.115, 20.047], [6.547, 9.502, 19.889], [2.884, 2.37, 17.502], [9.413, 6.053, 20.178], [6.504, 4.274, 23.358], [0.291, 0.805, 19.511], [9.1, 9.53, 22.271], [2.732, 7.778, 21.975], [5.106, 4.38, 19.683], [1.655, 0.631, 17.855], [9.342, 7.752, 18.164], [6.468, 6.02, 20.007], [6.219, 1.159, 16.148], [9.886, 1.175, 14.29], [9.858, 6.536, 11.925], [1.806, 8.219, 14.492], [6.486, 4.723, 14.542], [7.981, 5.944, 18.639], [10.012, 5.762, 14.919], [8.269, 4.488, 15.311], [0.47, 7.476, 15.802], [4.825, 6.974, 12.09], [9.552, 8.851, 15.45], [3.094, 5.955, 12.075], [1.385, 2.67, 19.23], [1.912, 3.074, 15.972], [4.339, 5.703, 16.263], [6.016, 7.187, 16.038], [4.729, 3.292, 12.988], [4.591, 4.174, 14.846], [7.28, 9.663, 16.602], [9.896, 3.09, 14.875], [9.365, 0.717, 18.113]]}, "structure_after_r2SCAN": {"cell_angstrom": [10.5, 10.5, 29.0], "elements": "O Si O O O O O O Si Si O O O Si O O O Si O O Si O O O Si Si O Si Si Si Si O O O O O O Si Si O Si O Si O O O O O Si Si O O O Si O O O Si O O Si O Si O O Si Si O O O O O Hf O O O Hf O O O O O O O O O Hf O Hf O O O O O O O Hf O O O O O Hf O Hf O O O Hf O Hf Hf Hf O O O Hf O Hf Hf O O O Hf Hf O Hf O Hf O O Hf O O O Hf O Hf Hf Hf O Hf O O O Ca Zr O O O Zr O Zr Zr O O Zr O O O Ca O Zr O O O", "tags": "1100001100011111010100011011000110001000100101011100010010010101011010002121112222112222121221221112211112122222121211112112212221221111121221111111111111111111111111", "positions_angstrom": [[1.151, 3.846, 12.456], [0.733, 1.217, 9.302], [7.84, 9.416, 5.675], [8.157, 5.403, 7.464], [1.144, 0.239, 5.922], [3.814, 4.537, 5.662], [6.394, 8.495, 10.25], [6.643, 0.741, 9.764], [5.002, 1.686, 6.197], [2.759, 5.348, 6.625], [5.724, 2.92, 5.451], [2.988, 9.714, 12.229], [4.279, 10.021, 9.894], [3.088, 0.101, 10.858], [9.113, 4.104, 12.073], [8.324, 0.226, 13.995], [7.448, 3.324, 8.973], [8.911, 5.536, 11.247], [1.737, 1.59, 8.044], [1.427, 0.288, 14.115], [8.158, 5.497, 5.837], [0.932, 2.723, 5.724], [3.029, 6.828, 6.043], [9.299, 5.108, 9.742], [0.346, 7.812, 11.334], [9.995, 9.21, 8.727], [9.973, 8.433, 10.12], [10.461, 3.03, 11.754], [6.322, 9.556, 6.241], [4.019, 7.942, 6.659], [8.679, 4.283, 8.515], [5.295, 5.959, 10.009], [7.459, 6.218, 11.314], [1.177, 5.092, 6.524], [6.14, 9.698, 7.859], [0.122, 8.522, 5.679], [1.612, 0.147, 10.177], [4.744, 5.787, 8.521], [5.435, 4.437, 5.906], [9.903, 0.354, 8.777], [6.121, 7.055, 10.977], [5.652, 0.36, 5.581], [0.051, 3.935, 6.302], [3.389, 4.325, 10.987], [9.838, 3.474, 7.696], [5.33, 2.942, 10.19], [8.956, 8.503, 7.715], [0.443, 8.992, 12.439], [1.767, 9.442, 13.289], [6.252, 2.208, 9.12], [4.578, 7.365, 8.096], [5.369, 8.294, 5.827], [9.338, 4.465, 5.348], [8.36, 9.195, 14.56], [8.583, 6.984, 5.437], [2.973, 9.179, 6.568], [0.27, 2.511, 10.216], [1.333, 9.26, 6.525], [5.412, 1.902, 7.742], [3.335, 1.638, 11.221], [9.041, 8.372, 6.093], [7.438, 0.948, 17.834], [1.845, 1.586, 6.424], [7.702, 7.994, 13.802], [5.596, 4.886, 7.468], [4.21, 2.979, 11.344], [5.852, 9.831, 9.451], [3.397, 1.702, 6.014], [9.999, 1.704, 12.531], [3.217, 5.222, 8.208], [0.969, 8.95, 8.082], [6.674, 5.241, 5.207], [7.007, 7.692, 22.686], [5.183, 2.66, 15.932], [10.964, 5.953, 23.06], [1.833, 7.208, 11.089], [8.476, 9.436, 17.759], [9.87, 2.376, 19.423], [2.905, 9.449, 23.107], [5.71, 9.441, 23.056], [3.224, 4.194, 21.283], [0.504, 4.205, 21.096], [4.546, 9.459, 19.459], [7.354, 3.768, 18.139], [2.906, 5.944, 23.101], [8.48, 0.695, 21.296], [7.006, 0.692, 22.683], [8.152, 9.446, 23.113], [0.772, 4.216, 19.029], [0.511, 0.696, 21.1], [9.973, 4.218, 17.518], [10.956, 2.456, 23.05], [3.23, 0.694, 21.292], [1.871, 9.468, 19.25], [5.761, 7.686, 21.098], [8.482, 7.699, 21.302], [3.285, 9.468, 17.795], [3.918, 4.175, 17.835], [8.248, 2.566, 15.608], [5.753, 4.191, 21.09], [2.9, 2.448, 23.102], [4.723, 0.449, 17.301], [5.848, 0.57, 18.986], [9.846, 9.416, 19.357], [1.496, 4.372, 14.412], [0.512, 7.71, 21.107], [2.027, 7.945, 17.209], [8.476, 4.2, 21.29], [4.344, 5.943, 21.573], [8.147, 2.446, 23.102], [9.594, 5.949, 21.586], [1.756, 4.198, 22.68], [3.419, 6.118, 17.266], [5.759, 0.688, 21.095], [4.642, 7.877, 17.391], [5.709, 5.937, 23.052], [5.942, 7.666, 18.995], [1.901, 5.711, 16.014], [0.746, 7.689, 18.951], [8.788, 2.477, 17.538], [5.705, 2.444, 23.049], [7.449, 7.588, 17.624], [8.126, 5.602, 16.012], [1.762, 7.699, 22.69], [1.757, 0.698, 22.684], [1.839, 5.902, 18.826], [4.346, 9.445, 21.578], [8.152, 5.942, 23.111], [9.59, 2.449, 21.576], [3.229, 5.248, 13.608], [10.962, 9.457, 23.071], [4.34, 2.445, 21.572], [4.916, 2.366, 19.395], [4.506, 6.083, 19.38], [7.077, 9.416, 19.224], [3.475, 2.314, 17.049], [9.874, 5.988, 19.512], [7.002, 4.193, 22.678], [0.78, 0.742, 18.828], [9.598, 9.449, 21.59], [3.231, 7.697, 21.295], [5.61, 4.296, 19.0], [2.192, 0.59, 17.273], [9.963, 7.54, 17.384], [6.952, 5.896, 19.312], [6.568, 1.018, 15.444], [10.144, 1.111, 14.375], [9.966, 6.564, 11.861], [2.05, 8.204, 14.313], [6.772, 4.592, 14.029], [8.478, 5.792, 17.954], [10.386, 5.749, 14.51], [8.659, 4.37, 14.578], [0.651, 7.367, 15.533], [5.045, 7.109, 12.178], [9.896, 9.024, 15.13], [3.322, 6.072, 11.815], [1.874, 2.588, 18.674], [2.721, 3.126, 15.444], [4.777, 5.687, 15.861], [6.459, 7.112, 15.388], [4.791, 3.01, 12.84], [4.891, 4.084, 14.537], [7.449, 9.46, 15.953], [10.49, 3.065, 14.802], [9.927, 0.666, 17.293]]}, "run_times": ["melt and quench of 2 cells with the learned potential PET-MAD, 64 runs (166 atoms): 1,982 to 6,646 s each on 4 vCPUs (AMD EPYC, Intel Xeon).", "r²SCAN relaxation, 126 runs (166 atoms): 110 to 870 s each on 16 vCPUs (AMD EPYC, Intel Xeon).", "HSE06 single point, 4 runs (166 atoms): 451 to 991 s each on 16 vCPUs (AMD EPYC, Intel Xeon)."]}